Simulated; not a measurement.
{"formula": "Y2Pt4InSi3", "space_group": "P-4m2", "property": "Bader charges", "method": {"name": "r²SCAN, with Bader's analysis of the density", "program": "our DFT code", "known_error": "In our tests on over 100 crystals, our DFT code's and VASP's mean charges of an element differed by 0.01 e in the median, and by about 0.3 e at most, in perchlorates, where our DFT code's match a calculation with all the electrons."}, "notes": ["Sites are numbered by element in the order of the structure's list, and are given only where an element's atoms differ by 0.05 e or more.", "A Bader charge is not an oxidation state: in a salt it's usually smaller, and in an alloy it also counts how the atoms share the space.", "Our own script averages the atoms' charges, and gives any maximum of the density on a bond between two like atoms of a non-metal or metalloid to those atoms.", "Electrons between the atoms, as in an electride, count as an atom's unless the density has a maximum there.", "The values leave out spin–orbit coupling."], "values": {"mean_charges_e": {"Y": 1.84, "Pt": -1.62, "In": 0.6, "Si": 0.74}, "charges_of_unlike_sites_e": {"Pt1": -1.36, "Pt2": -1.37, "Pt3": -1.88, "Si1": 0.16, "Si2": 1.02}, "mean_basin_volumes_Å3": {"Y": 15.1, "Pt": 24.0, "In": 16.6, "Si": 13.0}}, "structure": {"cell": {"a": 4.154, "c": 10.53}, "sites": [["Y", "2g", 0, 0.5, 0.2398], ["Pt", "1a", 0, 0, 0], ["Pt", "1b", 0.5, 0.5, 0], ["Pt", "2g", 0, 0.5, 0.6532], ["In", "1c", 0.5, 0.5, 0.5], ["Si", "1d", 0, 0, 0.5], ["Si", "2g", 0, 0.5, 0.874]], "relaxed_in": "r²SCAN", "starting_structure": "a calculated one from the Alexandria database"}, "ground_state": {"method": "r²SCAN", "program": "our DFT code", "energy_above_hull_meV_per_atom": 66, "magnetic_order": "none"}, "run_times": {"this_property": ["Our DFT code, r²SCAN single point with Bader charges (10 atoms, 486 k-points): 41 s on 4 vCPUs (AMD EPYC)."]}}